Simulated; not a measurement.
{"formula": "Sr2NiReO6", "space_group": "I4/m", "property": "plasma frequency and Fermi velocity", "method": {"name": "r²SCAN+U (U = 2.4 eV on Ni)", "program": "The DFT code and BoltzTraP2 26.3.1", "known_error": "In our tests on 28 metals, its plasma frequencies missed the measured ones by 13% in the median and were mostly too high, most of all in the magnets Fe and FeSn, at 1.7 and 2.6 times the measured."}, "notes": ["BoltzTraP2 interpolated the bands from 242 irreducible k-points. The sums over the Fermi surface are at 300 K, without spin–orbit coupling. The plasma frequency is Drude's, unscreened. All electrons are taken to have one mean free path λ, which isn't calculated. Correlations that make electrons heavier are left out.", "These figures depend on the U, and this method can leave a real Mott insulator metallic.", "These are the figures of the magnetic order that is given, and can change much with that order.", "The remaining notes are on the crystal's structure and ground state.", "The magnetic orders were compared without spin–orbit coupling, which is strong on Re, and can change which is lowest.", "r²SCAN+U can choose the wrong magnetic order, or give one to a crystal that really has none."], "caution": "The crystal's structure or ground state is in some doubt; see the notes after the results.", "values": {"plasma_frequency_eV": 1.36, "rms_fermi_velocity_1e5_m_per_s": 1.44, "resistivity_times_mean_free_path_1e-16_ohm_m2": 42.0, "lowest_plasma_frequency_eV": 1.24, "highest_plasma_frequency_eV": 1.58, "resistivity_times_mean_free_path_along_best_axis_1e-16_ohm_m2": 29.8, "resistivity_times_mean_free_path_along_worst_axis_1e-16_ohm_m2": 52.8, "spin_polarisation_of_current_percent": 100}, "structure": {"cell": {"a": 5.515, "c": 8.012}, "sites": [["Sr", "4d", 0, 0.5, 0.25], ["Ni", "2a", 0, 0, 0], ["Re", "2b", 0, 0, 0.5], ["O", "4e", 0, 0, 0.2577], ["O", "8h", 0.2228, 0.2953, 0]], "relaxed_in": "r²SCAN+U (U = 2.4 eV on Ni)", "starting_structure": "a measured one from the Crystallography Open Database"}, "ground_state": {"method": "r²SCAN+U", "program": "dft", "energy_above_hull_meV_per_atom": 8, "magnetic_order": "ferromagnetic", "kind_of_order_is_decided_in_this_method": false}, "notes_on_the_results": {"notes": ["The plasma frequency is 1.24 eV in the ab plane and 1.58 along c, with a root mean square of 1.36.", "The resistivity times λ is 52.8 × 10⁻¹⁶ Ω m² in the ab plane and 29.8 along c, with a harmonic mean of 42.0.", "The mean plasma frequency is 1.36 eV for the majority spin and 0.00 eV for the minority spin, which add in squares. In these sums the two spins have 0.42 and 0.00 states per eV and atom. With one relaxation time, the current's spin polarisation is 100%, in favour of the majority spin.", "The remaining notes are on the crystal's structure and ground state.", "The lowest calculated mixture of competing phases rests on the fitted energy of Ni, with which that metal's compounds are usually off by 0.1 eV for each of its atoms, and seldom by over 0.3. Alloys and other metal-rich compounds of Ni are left out in r²SCAN+U, and one of them might lower the mixture.", "The magnetic order is undecided, since the lowest states are too close to rank with confidence.", "The Re ions lie on a symmetry axis and, by a rough count from the net moment, may have their d level partly filled. Uniform strains that split it led to no clearly lower state, but no run started from a Jahn–Teller distortion that alternates from ion to ion. So r²SCAN+U could have missed a gap that needs such a distortion, or an order of the orbitals or charges.", "The crystal comes out as a metal with its U, which suits insulators: a U favours moments, and an order of charges or orbitals that would open a gap can be missed."]}, "run_times": {"this_property": ["r²SCAN+U single point with band energies, 3 runs (10 atoms, 1,024 k-points, spin-polarised): from 19 s (bands at 87 k-points) to 20 s (bands at 320 k-points) on 16 vCPUs (AMD EPYC), summing to 58 s.", "BoltzTraP2, band interpolation and Boltzmann transport, 2 runs (10 atoms, 4 bands): 4 s (87 irreducible k-points) and 4 s (242 irreducible k-points) on 4 vCPUs (AMD EPYC).", "Together these used 16 vCPU-minutes."]}}